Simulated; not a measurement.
{"material": "amorphous B₅₂P₂₂Al₁₈Li₈ oxide", "family": "silicate glasses and oxynitrides", "design": {"base": "B", "second": "P", "second_percent": 22, "third": "Al", "third_percent": 18, "fourth": "Li", "fourth_percent": 8, "nitrogen": 0}, "nominal_atomic_percent": {"Al": 6.82, "B": 19.7, "Li": 3.03, "O": 62.12, "P": 8.33}, "method": "One cell of this glass, which learned potentials quenched from the melt and DFT then relaxed. One cell's values scatter about the glass's. Springs kept the hot anions from pairing. So fast a quench leaves more disorder than a real glass has, and the composition may really crystallise or unmix. VASP then calculated the cells in r²SCAN+rVV10 at one k-point, without spin. A cell counts as relaxed if no force is over 0.15 eV/Å. A learned potential proposes how the ions follow a strain or a field, and directions in which it slides are pinned. That can leave one cell's modulus a fifth too high. The moduli are Voigt's averages, an upper bound. Neighbours are counted within 1.32 times the cation's usual distance to its three nearest anions, and their means are over the cations. The mean bond length averages each kind of bond's median. The formation energy is from the elements' crystals and molecules, whose runs had their own cutoff and k-meshes, with no correction. The electrons' responses are plain r²SCAN's. The spectrum is of independent electrons on a finer mesh, with the empty bands raised by HSE06's shift. Tauc's line is fitted where α is 30,000 to 200,000 per cm, and no gap is given where it ends well below the cells' lowest transitions. The index is at 633 nm, from ε∞ in a finite field, with that spectrum's dispersion.", "check_against_measurements": {"summary": "Against measurements on dense films and bulk glasses of oxides and oxynitrides, this method's mean error, and its root-mean-square error in a change, were: density 1% low and 5% (45 cases); Young's modulus 18% low and 21% (29 cases); index 1% high and 3% (34 cases); dielectric constant κ 3% low and 37% (76 cases); Tauc gap 13% low and 23% (31 cases, and 1 with no value). Over amorphous materials of all sorts, they were 1% high and 2% for 50 bond lengths, and 1% high and 13% for 53 coordination numbers. No formation energy or thermal conductivity was compared.", "properties": {"density": {"bar": "met", "least_change_taken_as_resolved": "12%"}, "Young's modulus": {"bar": "missed, with an error in a change of 21% (23% among films), against a bar of 11% and 64% for predicting no change", "least_change_taken_as_resolved": "26%"}, "refractive index": {"bar": "missed, with an error in a change of 4.1% among films, against a bar of 3.5% and 19% for predicting no change", "least_change_taken_as_resolved": "7%"}, "dielectric constant κ": {"bar": "missed, with an error in a change of 37% (45% among films), against a bar of 15% and 90% for predicting no change", "least_change_taken_as_resolved": "57%"}, "Tauc gap": {"bar": "missed, with an error in a change of 23%, against a bar of 9% and 39% for predicting no change", "least_change_taken_as_resolved": "26%"}, "mean bond length": {"bar": "missed, with an error in a change of 2.7% among films, against a bar of 2% and 22% for predicting no change", "least_change_taken_as_resolved": "4%"}, "mean coordination number": {"bar": "missed, with an error in a change of 13% (15% among films), against a bar of 10% and 69% for predicting no change", "least_change_taken_as_resolved": "17%"}}}, "atoms_in_the_cell": {"Al": 7, "B": 20, "Li": 3, "O": 62, "P": 8}, "density_g_per_cm3": 2.097, "youngs_modulus_gpa": 37.465, "mean_coordination": 3.5, "mean_bond_length_angstrom": 1.558, "formation_energy_ev_per_atom": -2.606, "static_dielectric_constant": 4.138, "refractive_index": 1.476, "tauc_gap_ev": 7.599, "bulk_modulus_gpa": 25.6, "shear_modulus_gpa": 14.913, "electronic_dielectric_constant": 2.155, "hse06_gap_between_levels_at_gamma_ev": 6.81, "failures": [], "structure_from_the_learned_potential": {"cubic_cell_side_angstrom": 10.898, "positions_angstrom": {"Al": [[5.343, 4.599, 7.884], [3.964, 2.268, 9.53], [2.48, 4.776, 8.475], [10.858, 10.456, 8.168], [4.36, 8.457, 10.291], [3.622, 10.218, 7.602], [10.532, 5.466, 2.178]], "B": [[7.919, 8.529, 6.908], [10.141, 8.019, 8.021], [0.997, 8.871, 1.49], [4.301, 5.305, 5.341], [3.035, 9.854, 2.386], [9.99, 5.119, 5.811], [9.455, 3.015, 6.779], [4.778, 7.738, 5.575], [1.179, 10.13, 5.885], [2.728, 7.114, 1.477], [3.458, 7.588, 7.814], [5.163, 10.25, 1.219], [8.748, 1.418, 8.524], [7.768, 9.93, 1.278], [2.238, 0.913, 9.431], [9.21, 6.008, 9.219], [1.98, 8.548, 4.247], [0.805, 3.727, 6.685], [8.043, 5.095, 3.201], [9.538, 8.187, 1.398]], "Li": [[9.318, 10.174, 4.947], [6.567, 0.643, 3.228], [0.633, 1.431, 0.257]], "O": [[3.135, 4.946, 4.608], [9.586, 4.846, 9.811], [9.99, 6.671, 8.366], [4.777, 4.475, 6.259], [4.21, 10.503, 2.186], [10.581, 9.118, 1.362], [10.687, 1.234, 1.928], [5.862, 7.579, 10.11], [3.18, 6.218, 2.466], [7.021, 4.38, 2.557], [1.02, 5.25, 3.294], [6.467, 10.177, 1.671], [7.155, 8.396, 8.168], [1.142, 0.213, 9.294], [8.876, 8.394, 4.119], [8.249, 8.673, 1.192], [3.538, 8.696, 8.709], [5.271, 10.344, 7.109], [7.515, 9.776, 6.227], [5.923, 6.233, 8.041], [4.854, 6.517, 5.005], [4.022, 3.938, 8.924], [0.408, 4.893, 6.053], [3.0, 9.015, 3.484], [8.575, 0.137, 1.063], [3.074, 6.372, 8.142], [2.413, 10.229, 6.415], [0.227, 8.744, 8.54], [4.799, 10.011, 10.848], [2.504, 1.86, 10.395], [9.299, 4.715, 3.138], [5.976, 0.348, 4.873], [3.388, 0.805, 8.579], [1.984, 7.175, 4.534], [6.683, 3.741, 8.65], [10.786, 2.713, 6.815], [9.301, 8.628, 7.138], [8.573, 2.21, 7.407], [0.998, 9.31, 4.755], [5.586, 1.931, 10.016], [6.091, 2.091, 2.078], [10.795, 2.713, 9.956], [1.433, 7.559, 1.643], [3.515, 7.474, 0.499], [8.69, 0.648, 3.504], [9.03, 4.204, 6.182], [7.58, 6.181, 3.922], [3.886, 8.004, 6.581], [9.729, 6.878, 1.567], [7.01, 3.635, 0.23], [9.725, 6.344, 5.252], [0.143, 4.435, 0.887], [1.219, 4.898, 9.648], [8.027, 1.872, 9.675], [7.595, 7.352, 6.067], [0.084, 10.69, 6.418], [2.007, 3.669, 7.243], [5.524, 8.781, 5.103], [8.583, 2.527, 1.775], [9.372, 0.285, 8.658], [1.944, 9.884, 1.544], [7.919, 6.396, 9.563]], "P": [[6.051, 10.121, 5.807], [7.129, 3.066, 1.737], [6.721, 7.161, 8.948], [0.039, 4.144, 10.292], [9.245, 1.055, 2.17], [8.457, 7.154, 4.797], [2.3, 5.894, 3.714], [6.825, 2.784, 9.81]]}}, "structure_relaxed_by_dft": {"cubic_cell_side_angstrom": 10.966, "positions_angstrom": {"Al": [[5.369, 4.599, 7.918], [3.955, 2.289, 9.564], [2.488, 4.807, 8.503], [10.905, 10.551, 8.198], [4.388, 8.497, 10.352], [3.632, 10.276, 7.681], [10.633, 5.521, 2.194]], "B": [[7.946, 8.559, 6.947], [10.175, 8.097, 8.093], [1.034, 8.942, 1.527], [4.346, 5.334, 5.361], [3.094, 9.91, 2.422], [10.05, 5.168, 5.848], [9.51, 3.075, 6.86], [4.812, 7.767, 5.621], [1.176, 10.159, 5.948], [2.764, 7.169, 1.482], [3.48, 7.62, 7.874], [5.219, 10.295, 1.217], [8.765, 1.424, 8.559], [7.847, 10.003, 1.277], [2.218, 0.939, 9.477], [9.245, 6.055, 9.286], [2.03, 8.594, 4.293], [0.812, 3.774, 6.721], [8.14, 5.13, 3.202], [9.63, 8.255, 1.448]], "Li": [[9.344, 10.245, 4.974], [6.647, 0.643, 3.256], [0.621, 1.456, 0.255]], "O": [[3.176, 4.991, 4.612], [9.632, 4.89, 9.869], [10.033, 6.755, 8.47], [4.821, 4.505, 6.283], [4.283, 10.533, 2.208], [10.679, 9.19, 1.424], [10.763, 1.235, 1.941], [5.876, 7.606, 10.138], [3.217, 6.281, 2.483], [7.136, 4.413, 2.522], [1.06, 5.316, 3.295], [6.538, 10.256, 1.631], [7.166, 8.395, 8.198], [1.113, 0.258, 9.322], [8.916, 8.438, 4.151], [8.342, 8.745, 1.213], [3.576, 8.744, 8.763], [5.263, 10.404, 7.125], [7.522, 9.81, 6.283], [5.946, 6.23, 8.095], [4.897, 6.555, 5.034], [4.026, 3.951, 8.939], [0.405, 4.933, 6.068], [3.036, 9.085, 3.528], [8.658, 0.148, 1.06], [3.07, 6.418, 8.23], [2.388, 10.239, 6.536], [0.189, 8.843, 8.597], [4.832, 10.046, 10.92], [2.489, 1.903, 10.43], [9.404, 4.76, 3.15], [6.034, 0.317, 4.906], [3.4, 0.804, 8.646], [2.04, 7.214, 4.554], [6.681, 3.738, 8.726], [10.844, 2.778, 6.92], [9.325, 8.673, 7.192], [8.614, 2.267, 7.472], [1.042, 9.341, 4.812], [5.56, 1.974, 10.119], [6.18, 2.119, 2.109], [10.786, 2.749, 10.098], [1.472, 7.629, 1.656], [3.542, 7.514, 0.489], [8.754, 0.634, 3.491], [9.088, 4.265, 6.254], [7.66, 6.204, 3.936], [3.925, 8.006, 6.637], [9.825, 6.947, 1.626], [7.089, 3.606, 0.222], [9.773, 6.392, 5.287], [0.172, 4.562, 0.852], [1.181, 4.869, 9.628], [7.98, 1.815, 9.697], [7.636, 7.384, 6.084], [0.063, 10.737, 6.438], [2.032, 3.72, 7.247], [5.541, 8.83, 5.152], [8.668, 2.532, 1.789], [9.409, 0.299, 8.671], [1.991, 9.949, 1.588], [7.936, 6.416, 9.603]], "P": [[6.069, 10.163, 5.846], [7.22, 3.079, 1.74], [6.736, 7.17, 8.989], [0.011, 4.188, 10.353], [9.323, 1.056, 2.169], [8.507, 7.192, 4.822], [2.342, 5.939, 3.728], [6.825, 2.773, 9.875]]}}, "run_times": ["melt and quench on the learned potential PET-MAD-S 1.6 (with VASP's single points, to correct its pressure), 6 runs (100 to 101 atoms): 9,404 to 10,081 s each on 4 vCPUs (AMD EPYC).", "r²SCAN+rVV10 relaxation in VASP, 6 runs (100 to 101 atoms): 235 to 655 s each on 16 vCPUs (AMD EPYC, Intel Xeon).", "r²SCAN response to a field in VASP, 4 runs (100 to 101 atoms): 767 to 1,923 s each on 16 vCPUs (AMD EPYC, Intel Xeon).", "r²SCAN+rVV10 force constants in VASP, 4 runs (100 to 101 atoms): 428 to 899 s each on 16 vCPUs (AMD EPYC, Intel Xeon).", "r²SCAN+rVV10 elastic constants in VASP, 6 runs (100 to 101 atoms): 605 to 1,315 s each on 16 vCPUs (AMD EPYC, Intel Xeon).", "HSE06 levels in VASP, 4 runs (100 to 101 atoms): 86 to 142 s each on 16 vCPUs (AMD EPYC).", "r²SCAN optical spectrum in VASP, 4 runs (100 to 101 atoms): 389 to 736 s each on 16 vCPUs (AMD EPYC, Intel Xeon).", "r²SCAN response to a field in VASP (again, by damped steps, as the Born charges had missed their sum rule) (100 atoms): 1,921 s on 16 vCPUs (AMD EPYC)."]}